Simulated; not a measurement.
{"formula": "CaRh2Ga2B", "space_group": "P4/mmm", "property": "optical response and colour of a metal", "method": {"name": "r²SCAN", "program": "dft", "known_error": "In our tests on 21 metals, its reflectance near 633 nm missed the measured one by 4 percentage points in the median, but by 19 to 28 in copper, TiN and AuAl₂, and in an earlier test by 38 in VN."}, "notes": ["The spectrum is that of independent particles, without local fields or spin–orbit coupling. The free electrons' damping isn't calculated, but taken as 0.1 eV. The transitions between bands are smeared by 0.1 eV, and their lifetimes, which would smooth peaks and dips, are left out.", "A reflectance is a flat surface's at normal incidence, and the colour is that of its mirror reflection in daylight. They and ε are means over polarisations. The film is free-standing and has that mean ε, and the sunlight is AM1.5G. The sphere is far smaller than the wavelength, and a value for a range is a mean over photon energy. The dip is the lowest clear local minimum from 390 to 750 nm, and its place is only rough.", "The lowest plasmon is taken as the first energy at which ε₁ rises through zero with an ε₂ under 2, or under 5 if that zero is sharp. The strongest peak of energy loss can lie far higher. Over 8 eV ε₁ often grazes zero, so the plasmon can be many eV wide, and another zero could have counted. Its energy hasn't been tested against measurement."], "values": {"unscreened_plasma_energy_of_free_electrons_eV": 3.36, "least_unscreened_plasma_energy_over_polarisations_eV": 2.91, "polarisation_of_plasmon_and_onset": "across c", "lowest_plasmon_eV": 14.81, "interband_onset_eV": null, "reflectance_percent": {"450 nm": 43, "550 nm": 38, "633 nm": 43, "650 nm": 46}, "permittivity_at_633_nm": {"ε1": 0.7, "ε2": 11}, "dip_in_reflectance": {"wavelength_nm": 540, "reflectance_percent": 38}, "interband_ε2": {"0.5 eV": 25, "0.75 eV": 34, "1 eV": 37, "1.25 eV": 22, "1.5 eV": 21, "2 eV": 10, "3 eV": 11, "5 eV": 7.0}, "colour_CIELAB": {"L*": 69, "a*": 3, "b*": -3, "C*": 4}, "sunlight_absorbed_by_an_opaque_piece_percent": 49, "daylight_through_a_10_nm_film_percent": 38, "width_of_hyperbolic_range_eV": 0.0, "absorption_of_a_small_sphere_in_water_um2_per_um3": {"400 to 700 nm": 18, "700 to 1350 nm": 6.5}, "mean_interband_ε2_from_800_to_2500_nm": 29}, "structure": {"cell": {"a": 4.124, "c": 5.643}, "sites": [["Ca", "1a", 0, 0, 0], ["Rh", "2e", 0, 0.5, 0.5], ["Ga", "2h", 0.5, 0.5, 0.2228], ["B", "1b", 0, 0, 0.5]], "relaxed_in": "r²SCAN", "starting_structure": "a calculated one from the Alexandria database"}, "ground_state": {"method": "r²SCAN", "program": "dft", "energy_above_hull_meV_per_atom": 69, "magnetic_order": "none"}, "notes_on_the_results": {"notes": ["The free electrons' plasma energy is 3.36 eV (3.6 across c and 2.9 along c). The plasmon is given for light polarised across c, where the crystal conducts best. That polarisation's ε₁ first rises through zero at 0.61 eV, but with an ε₂ of 27 that is too damped to count as a plasmon. The lowest zero that is sharp, or has little loss, is the plasmon at 14.81 eV.", "Up to 8 eV, the mean ε₂ of the transitions between bands has local peaks of 39 at 0.9 eV and 13 at 2.6 eV. For light polarised across c, the ε₂ of the transitions between bands is already over 1 at 0.3 eV, the lowest energy that is looked at, so no onset is given. A clear window, in which it stays under 1 just above the plasmon, is looked for only where the plasmon lies under 5 eV.", "At 633 nm, by axis, ε is 1.9 + 13i across c and −1.8 + 7.0i along c.", "Between 0.5 and 5 eV, a small sphere of it in water absorbs with its most prominent peak at 1.96 eV, where its cross-section for each volume is 19 μm² per μm³ and ε is −1.8 + 7.0i for the polarisation that absorbs most. By 5 eV that cross-section has risen further, to 56. The sphere's plasmon needs ε₁ near −3.5 and a small ε₂.", "From 4.43 eV to 5.77 eV, ε₁ is negative for one polarisation and positive for another, and that is the widest of several such stretches. But to count as hyperbolic it has to be larger in size than ε₂ in both, and no such range is 0.05 eV wide. Within that stretch it comes nearest at 5.04 eV, where ε is 2.6 + 7.4i across c and −2.9 + 6.2i along c."]}, "run_times": {"this_property": ["r²SCAN single point with independent-particle optics (6 atoms, 640 k-points, 320-point k-mesh for the optics, 84 bands, k·p interpolation between the k-points): 48 s on 4 vCPUs (AMD EPYC)."]}}